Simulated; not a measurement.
{"formula": "GdCu3Fe4O12", "space_group": "Im-3", "property": "band gap", "method": {"name": "HSE06, without phonons or spin–orbit coupling", "program": "dft", "known_error": "In our tests on 44 magnetic insulators of 3d metals, HSE06 missed the measured gap, mostly an edge of absorption, by 0.7 eV on average, and was usually too wide."}, "notes": ["Whether the gap is direct is judged in the zone of the magnetic cell, which is twice as large as the crystal's primitive cell and folds its bands.", "HSE06 with spin–orbit coupling isn't set up here for magnets.", "The remaining notes are on the crystal's structure and ground state.", "The measured crystal that matches it was made under high pressure, and may be only metastable at normal pressure.", "r²SCAN binds monovalent Cu in oxides too weakly against divalent Cu and the metal, by about 0.1 eV for each Cu atom in our test against measurement. So it makes Cu₂O unstable against CuO and Cu, though the real one is stable.", "r²SCAN+U can choose the wrong magnetic order, or give one to a crystal that really has none."], "structure": {"cell": {"a": 7.379}, "sites": [["Gd", "2a", 0, 0, 0], ["Cu", "6b", 0, 0.5, 0.5], ["Fe", "8c", 0.25, 0.25, 0.25], ["O", "24g", 0, 0.1654, 0.3096]], "relaxed_in": "r²SCAN+U (U = 2.5 eV on Fe)", "starting_structure": "a measured one from the Crystallography Open Database"}, "values": {"band_gap_eV": 2.09, "gap_type": "direct", "least_direct_gap_eV": 2.09, "band_gap_with_spin_orbit_eV": null, "sizes_of_the_largest_moments_within_atomic_spheres_μB": {"Gd": 6.95, "Fe": 3.98}}, "ground_state": {"method": "r²SCAN+U", "program": "dft", "energy_above_hull_meV_per_atom": 13, "band_gap_eV": 1.0, "magnetic_order": "antiferromagnetic"}, "run_times": {"this_property": ["HSE06 single point with band energies (40 atoms, 3×3×3 k-mesh, bands at 4 k-points, spin-polarised): 67 s on 32 vCPUs (AMD EPYC)."]}}